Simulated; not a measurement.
{"formula": "BaAgBiCl6", "space_group": "P-31c", "property": "electric field gradients and quadrupole couplings", "method": {"name": "r²SCAN+rVV10", "program": "dft", "known_error": "In our tests on 74 crystals, 83 quadrupole couplings of various elements lay typically 10% from the measured ones, and within 25% four times in five, though small ones can be far off."}, "notes": ["The gradients are for atoms at rest. Vzz is the tensor's principal value of largest size. A coupling is the size of eQVzz/h, for the isotope's tabulated quadrupole moment Q (Stone, IAEA, INDC(NDS)-0833, 2021, and for Bi arXiv:2503.19488). The gradients are calculated with harder PAW data than usual, which can change the gradients at elements other than Bi by about a tenth.", "Spin–orbit coupling is left out, which can move the gradients at and beside Bi. In our tests it moved some heavy elements' by next to nothing, and Bi's in Bi₂Se₃ by over half.", "The remaining notes are on the crystal's structure and ground state.", "r²SCAN+rVV10 puts Cu's and Ag's filled d levels too high, so such a compound's gap is typically 1 to 2 eV too narrow, and can close.", "With spin–orbit coupling a gap in r²SCAN+rVV10 is usually too narrow, so it needn't be nearer the real one than the gap without."], "structure": {"cell": {"a": 7.33, "c": 11.416}, "sites": [["Ag", "2b", 0, 0, 0], ["Ba", "2c", "1/3", "2/3", 0.25], ["Bi", "2d", "2/3", "1/3", 0.25], ["Cl", "12i", 0.0368, 0.3469, 0.6175]], "relaxed_in": "r²SCAN+rVV10", "starting_structure": "a calculated one from the Alexandria database"}, "values": {"sites": {"Ag": {"Vzz_1e21_V_per_m2": 1.97, "asymmetry": 0.0}, "Ba": {"Vzz_1e21_V_per_m2": 6.57, "asymmetry": 0.0, "isotope": "137Ba", "quadrupole_coupling_size_MHz": 37.5, "highest_NQR_line_MHz": 18.8}, "Bi": {"Vzz_1e21_V_per_m2": 4.44, "asymmetry": 0.0, "Vzz_axis": "along c", "isotope": "209Bi", "quadrupole_coupling_size_MHz": 45.3, "highest_NQR_line_MHz": 7.55}, "Cl": {"Vzz_1e21_V_per_m2": 10.5, "asymmetry": 0.53, "isotope": "35Cl", "quadrupole_coupling_size_MHz": 20.8, "highest_NQR_line_MHz": 10.9}}}, "ground_state": {"method": "r²SCAN+rVV10", "program": "dft", "energy_above_hull_meV_per_atom": 90, "magnetic_order": "none"}, "notes_on_the_results": {"notes": ["By Löwdin's projections, Bi's p orbital along the axis of Vzz holds 0.60 electrons, and the two across it 0.62 each on average. These counts move charge from anions to cations, so they compare only between sites with like neighbours, and to about 0.03 electron. In our tests an imbalance of under 0.2 electron followed the gradient poorly."]}, "run_times": {"this_property": ["r²SCAN+rVV10 single point with electric field gradients (18 atoms, 81 k-points, 800 eV cutoff): 59 s on 16 vCPUs (Intel Xeon).", "r²SCAN+rVV10 single point (18 atoms, 81 k-points): 9 s on 16 vCPUs (AMD EPYC).", "Together these used 18 vCPU-minutes."]}}